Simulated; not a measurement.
{"formula": "MnSc2ZrS6", "space_group": "R3", "property": "relaxed structure and formation energy", "method": {"name": "r²SCAN", "program": "dft", "known_error": "On compounds other than oxides and halides in our tests, it missed measured formation enthalpies by 0.06 eV per atom and volumes by 1.6% on average. Its competing phases and elements may have used any of our builds. Put on one zero, their energies agreed within 0.13 meV per atom in nine of ten, but about one magnetic run in fifty ended in another state."}, "notes": ["A learned potential took the relaxation's first steps, and DFT finished it. No distortion of lower symmetry was looked for, except any that an order of spins or orbitals brings, so the crystal may be unstable against one.", "The hull is built from a list of measured and predicted phases of these elements, in the same method. Most of those were relaxed by a learned potential and then loosely by DFT, which in a few left the potential's cell as it was.", "In our tests the cohesive energies of 22 transition metals missed by 0.4 eV per atom on average, and a compound carries its elements' errors in proportion.", "A label such as Sc1 counts that element's sites, in the structure's order.", "Our list of phases has no other structure of this formula, so none was compared.", "Its gap is called direct or indirect in the zone of the magnetic cell, which is twice as large as the crystal's primitive cell and folds its bands.", "r²SCAN can choose the wrong magnetic order, or give one to a crystal that really has none."], "caution": "Some of these results are doubtful; see the notes after them.", "values": {"formation_energy_eV_per_atom": -1.814, "energy_above_hull_meV_per_atom": 56, "cohesive_energy_eV_per_atom": 5.28, "band_gap_eV": 1.46, "gap_is_direct": false, "least_direct_gap_eV": 1.56, "density_g_per_cm3": 3.39, "volume_Å3_per_atom": 21.0, "magnetic_order": "antiferromagnetic", "kind_of_order_is_decided_in_this_method": true, "net_moment_μB_per_formula_unit": 0.0, "dimensions_of_bonding": 3, "is_polar": true, "nearest_neighbours_Å": {"Mn–S": 2.52, "Zr–S": 2.53, "Sc–S": 2.55}, "neighbours": {"Mn": "6 S (3 at 2.52 and 3 at 2.67 Å) [MnS₆ octahedron, angles 81 to 101°]", "Sc1": "6 S (3 at 2.55 and 3 at 2.61 Å) [ScS₆ octahedron, angles 83 to 97°]", "Sc2": "6 S (3 at 2.56 and 3 at 2.61 Å) [ScS₆ octahedron, angles 83 to 99°]", "Zr": "6 S (3 at 2.53 and 3 at 2.61 Å) [ZrS₆ octahedron, angles 83 to 97°]", "S1": "1 Mn at 2.52 Å, 2 Sc at 2.55 and 2.61 Å and 1 Zr at 2.61 Å", "S2": "1 Zr at 2.53 Å, 2 Sc at 2.56 and 2.61 Å and 1 Mn at 2.67 Å"}, "shortest_distances_of_other_pairs_Å": {"Sc–Zr": 3.38, "Mn–Sc": 3.43}, "lowest_mixture_of_other_formulas": [{"formula": "MnSc2S4", "space_group": "Fd-3m", "share_of_atoms": 0.7, "formation_energy_eV_per_atom": -1.903, "structure_is_from": "the Materials Project"}, {"formula": "ZrS2", "space_group": "P-3m1", "share_of_atoms": 0.3, "formation_energy_eV_per_atom": -1.793, "structure_is_from": "the Materials Project"}], "energy_above_that_mixture_meV_per_atom": 56}, "structure": {"cell": {"a": 6.429, "c": 17.606}, "sites": [["Mn", "3a", 0, 0, 0], ["Sc", "3a", 0, 0, 0.1949], ["Sc", "3a", 0, 0, 0.6965], ["Zr", "3a", 0, 0, 0.5048], ["S", "9b", -0.0028, 0.3084, 0.6009], ["S", "9b", 0.006, 0.6918, 0.1]], "relaxed_in": "r²SCAN", "before_relaxation": {"source": "a calculated one from the Alexandria database", "space_group": "R3", "cell": {"a": 6.428, "c": 17.635}, "sites": [["Mn", "3a", 0, 0, 0], ["Sc", "3a", 0, 0, 0.1932], ["Sc", "3a", 0, 0, 0.6942], ["Zr", "3a", 0, 0, 0.5036], ["S", "9b", 0.0007, 0.3125, 0.5997], ["S", "9b", 0.0061, 0.6929, 0.098]]}}, "notes_on_the_results": {"notes": ["Through its 6 S, Mn shares a face with 1 Sc, edges with 3 Sc, and corners with 3 Sc and 6 Zr. Through its 6 S, Sc1 shares a face with 1 Mn, edges with 3 Zr, and corners with 3 Mn and 6 Sc (Sc–S–Sc 132 to 134°). Through its 6 S, Sc2 shares a face with 1 Zr, edges with 3 Mn, and corners with 6 Sc (Sc–S–Sc 132 to 134°) and 3 Zr. Through its 6 S, Zr shares a face with 1 Sc, edges with 3 Sc, and corners with 6 Mn and 3 Sc.", "The formation energy is relative to antiferromagnetic δ-Mn (lower in r²SCAN than its usual form), hcp Sc (ferromagnetic in r²SCAN, unlike the real metal; the moments lower that metal by about 40 meV per Sc atom), ω-Zr (lower in r²SCAN than its usual form) and orthorhombic S₈.", "Without a U, the gap in r²SCAN of a compound with moments on an open d shell can be several times too narrow."]}, "run_times": {"relaxation_and_ground_state": ["The learned potential PET-OMat, first guess at the structure, which DFT may not use (10 atoms): 11 s on 4 vCPUs (AMD EPYC).", "r²SCAN single point, 3 runs (spin-polarised): from 11 s (10 atoms, 4×4×4 k-mesh) to 19 s (20 atoms, 32 k-points, light settings) on 4 vCPUs (AMD EPYC), summing to 42 s.", "r²SCAN single point, 4 runs (spin-polarised): from 5 s (10 atoms, 6×6×6 k-mesh) to 44 s (20 atoms, 108 k-points) on 16 vCPUs (AMD EPYC), summing to 72 s.", "r²SCAN relaxation (10 atoms, 4×4×4 k-mesh, spin-polarised, 6 steps): 10 s on 16 vCPUs (AMD EPYC).", "r²SCAN single point with band energies, 4 runs (20 atoms, 108 k-points, spin-polarised): from 43 s (bands at 15 k-points) to 87 s (bands at 107 k-points) on 16 vCPUs (AMD EPYC), summing to 3.8 min.", "Together these used 86 vCPU-minutes."]}}